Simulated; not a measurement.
{"formula": "Ca4Pt3Ge", "space_group": "Pmm2", "property": "Bader charges", "method": {"name": "r²SCAN, with Bader's analysis of the density", "program": "our DFT code", "known_error": "In our tests on over 100 crystals, our DFT code's and VASP's mean charges of an element differed by 0.01 e in the median, and by about 0.3 e at most, in perchlorates, where our DFT code's match a calculation with all the electrons."}, "notes": ["Sites are numbered by element in the order of the structure's list, and are given only where an element's atoms differ by 0.05 e or more.", "A Bader charge is not an oxidation state: in a salt it's usually smaller, and in an alloy it also counts how the atoms share the space.", "Our own script averages the atoms' charges, and gives any maximum of the density on a bond between two like atoms of a non-metal or metalloid to those atoms.", "Electrons between the atoms, as in an electride, count as an atom's unless the density has a maximum there.", "The values leave out spin–orbit coupling."], "structure": {"cell": {"a": 4.098, "b": 4.391, "c": 10.598}, "sites": [["Ca", "1a", 0, 0, 0], ["Ca", "1b", 0, 0.5, 0.2998], ["Ca", "1c", 0.5, 0, 0.509], ["Ca", "1d", 0.5, 0.5, 0.7805], ["Pt", "1a", 0, 0, 0.7252], ["Pt", "1b", 0, 0.5, 0.5705], ["Pt", "1c", 0.5, 0, 0.1994], ["Ge", "1d", 0.5, 0.5, 0.0934]], "relaxed_in": "r²SCAN", "starting_structure": "a calculated one from the Alexandria database"}, "values": {"mean_charges_e": {"Ca": 1.38, "Pt": -1.57, "Ge": -0.83}, "charges_of_unlike_sites_e": {"Pt1": -1.55, "Pt2": -1.54, "Pt3": -1.61}, "mean_basin_volumes_Å3": {"Ca": 14.5, "Pt": 34.3, "Ge": 29.8}}, "ground_state": {"method": "r²SCAN", "program": "our DFT code", "energy_above_hull_meV_per_atom": 74, "magnetic_order": "none"}, "run_times": {"this_property": ["Our DFT code, r²SCAN single point with Bader charges (8 atoms, 432 k-points): 37 s on 4 vCPUs (AMD EPYC)."]}}